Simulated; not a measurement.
{"formula": "Sc4AsP3", "space_group": "Cmmm", "property": "electric field gradients and quadrupole couplings", "method": {"name": "r²SCAN", "program": "dft", "known_error": "In our tests on 74 crystals, 83 quadrupole couplings of various elements lay typically 10% from the measured ones, and within 25% four times in five, though small ones can be far off."}, "caution": "Some of these results are doubtful; see the notes after them.", "structure": {"cell": {"a": 7.58, "b": 10.716, "c": 3.787}, "sites": [["Sc", "4g", 0.2451, 0, 0], ["Sc", "4j", 0, 0.2476, 0.5], ["As", "2c", 0.5, 0, 0.5], ["P", "2d", 0, 0, 0.5], ["P", "4e", 0.25, 0.25, 0]], "relaxed_in": "r²SCAN", "starting_structure": "a calculated one from the Alexandria database"}, "values": {"sites": null}, "ground_state": {"method": "r²SCAN", "program": "dft", "energy_above_hull_meV_per_atom": 4, "magnetic_order": "none"}, "notes_on_the_results": {"notes": ["The gradients are for atoms at rest. Vzz is the tensor's principal value of largest size, in 10²¹ V/m², and η its asymmetry. C_Q is the size of eQVzz/h, for ⁷⁵As, which has spin 3/2 and Q = +311 mb (Stone, IAEA, INDC(NDS)-0833, 2021). A site's number counts its element's sites in the structure's order. None is given as a value, since a gradient at As didn't settle.", "The gradient at As didn't settle, since its Vzz of about −0.11 changes by 0.05 on a coarser mesh of k-points.", "Vzz at other sites: Sc1 +0.07, Sc2 −0.06, P1 +0.07, P2 +0.08.", "At another element's site that isn't called unsure, a coarser mesh of k-points may change the gradient by up to a quarter, or by 0.04 × 10²¹ V/m² where it is small."]}, "run_times": {"this_property": ["r²SCAN single point with electric field gradients, 2 runs (8 atoms): 11 s (1,152 k-points) and 22 s (2,662 k-points) on 16 vCPUs (AMD EPYC)."]}}